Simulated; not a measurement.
{"formula": "V3O7", "space_group": "Pmmn", "property": "band gap", "method": {"name": "HSE06, without phonons or spin–orbit coupling", "program": "dft", "known_error": "In our tests on seven magnetic oxides of Ti or V, HSE06's gap was 0.9 to 2.2 eV wider than the measured one."}, "notes": ["The least direct gap is taken within one spin.", "HSE06's band edges were sought on its k-mesh, at points where the ground state's bands lie at or near their edges, and where its own levels pointed to a narrower gap. So a place that symmetry doesn't fix is usually taken from those bands, and is only rough.", "HSE06 can hold up moments and open a false gap in a compound that is really a metal, as many with one d electron or a mixed valence are.", "Coordinates of k are in the reciprocal axes of the conventional cell.", "The remaining notes are on the crystal's structure and ground state.", "r²SCAN+U+rVV10 can choose the wrong magnetic order, or give one to a crystal that really has none.", "A U can give moments to a compound with one d electron that really has none, as it does the metal SrVO₃, and VO₂, whose ions really pair."], "caution": "The crystal's structure or ground state is in some doubt; see the notes after the results.", "structure": {"origin_choice": 2, "cell": {"a": 5.393, "b": 10.659, "c": 4.196}, "sites": [["V", "2a", 0.25, 0.25, 0.119], ["V", "4e", 0.25, 0.5234, 0.8878], ["O", "2a", 0.25, 0.25, 0.4977], ["O", "4e", 0.25, 0.5294, 0.5128], ["O", "8g", 0.0206, 0.1144, 0.9989]], "relaxed_in": "r²SCAN+U+rVV10 (U = 1 eV on V)", "starting_structure": "a calculated one from the Alexandria database"}, "values": {"band_gap_eV": 2.19, "gap_type": "between opposite spins", "valence_top_at": "zone-boundary point k = (0.5, 0.5, 0.5)", "conduction_bottom_at": "near k = (0, 0, 0.2)", "least_direct_gap_eV": 2.43, "least_direct_gap_at": "Γ", "sizes_of_the_largest_moments_within_atomic_spheres_μB": {"V": 0.69, "O": 0.11}}, "ground_state": {"method": "r²SCAN+U+rVV10", "program": "dft", "energy_above_hull_meV_per_atom": 40, "band_gap_eV": 0.94, "magnetic_order": "ferromagnetic", "kind_of_order_is_decided_in_this_method": false}, "notes_on_the_results": {"notes": ["The valence top is in the majority spin, and the conduction bottom in the other.", "The remaining notes are on the crystal's structure and ground state.", "Another structure of this formula, one from the Materials Project in space group C2/c, lies 36 meV per atom below the crystal.", "The magnetic order is undecided, since the lowest states are too close to rank with confidence."]}, "run_times": {"this_property": ["HSE06 single point with band energies (20 atoms, 40 k-points, bands at 6 k-points, spin-polarised): 81 s on 16 vCPUs (AMD EPYC)."]}}